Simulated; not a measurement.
{"formula": "Na3Ga2RhO6", "space_group": "C2/m", "property": "band gap", "method": {"name": "HSE06, without phonons or spin–orbit coupling, but for the values that name the coupling", "program": "dft", "known_error": "In our tests on 13 compounds of Ru, Rh or Os without moments, to which it gave under 2.3 eV, HSE06's gap was always wider than the measured one, by 0.35 eV on average."}, "notes": ["If this gap lies between the filled and the empty d levels of Rh, excitations within that shell can absorb light far below it.", "Coordinates of k are in the reciprocal axes of the conventional cell."], "values": {"band_gap_eV": 4.26, "gap_type": "indirect", "valence_top_at": "zone-boundary point k = (0, 1, 0.5)", "conduction_bottom_at": "Γ", "least_direct_gap_eV": 4.32, "least_direct_gap_at": "zone-boundary point k = (0, 1, 0.5)", "band_gap_with_spin_orbit_eV": 4.24}, "structure": {"cell": {"a": 5.229, "b": 9.055, "c": 5.543, "beta": 108.31}, "sites": [["Na", "2a", 0, 0, 0], ["Na", "4g", 0, 0.3366, 0], ["Ga", "4h", 0, 0.1669, 0.5], ["Rh", "2d", 0, 0.5, 0.5], ["O", "4i", 0.2254, 0, 0.6992], ["O", "8j", 0.237, 0.3296, 0.6998]], "relaxed_in": "r²SCAN", "starting_structure": "a calculated one from the Alexandria database"}, "ground_state": {"method": "r²SCAN", "program": "dft", "energy_above_hull_meV_per_atom": 0, "band_gap_eV": 2.71, "magnetic_order": "none"}, "notes_on_the_results": {"notes": ["The gap with spin–orbit coupling is HSE06's, less the 0.02 eV that the coupling takes from the gap in r²SCAN on this structure."]}, "run_times": {"this_property": ["HSE06 single point with band energies (12 atoms, 84 k-points, bands at 10 k-points): 41 s on 16 vCPUs (Intel Xeon).", "r²SCAN+SOC single point with band energies (12 atoms, 84 k-points, with a search for the band edges over many further k-points): 14 s on 16 vCPUs (Intel Xeon).", "Together these used 15 vCPU-minutes.", "Of these, the runs added for a study of the band edges with spin–orbit coupling (methods run: r²SCAN+SOC) used 3.7 vCPU-minutes.", "A calculation may also rest on runs that weren't added for it."]}}